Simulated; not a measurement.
{"material": "InAs/MgSe₀.₈₇₅Te₀.₁₂₅ on InAs(110)", "family": "junctions between semiconductors of different families", "design": {"substrate": "InAs", "face": "110", "first": "InAs", "second": "MgSe0.875Te0.125"}, "junction": "InAs/MgSe₀.₈₇₅Te₀.₁₂₅ on InAs(110)", "substrate": "InAs", "face": "110", "method": "VASP. Each layer is strained to the substrate's lattice and relaxed in r²SCAN+rVV10. Its band edges are HSE06's, plus the shift that spin–orbit coupling gives the valence edge in r²SCAN. A superlattice of the two, relaxed in r²SCAN, lines them up. An alloy's conduction edge is the centre of its lowest unfolded valley. Its valence edge comes from the centre of its cell's three top levels, split again by the standard three-band formula, with its parents' calculated splitting under this strain and the cell's own strength of spin–orbit coupling.", "check_against_measurements": {"summary": "Against 14 measured junctions between families, the barrier for holes missed by 0.38 eV on average and by up to 0.75. Ten have germanium or its tin alloy as one side, six of them from one laboratory, and all ten steps came out too large in size. Only two join a III–V to a II–VI, and both came out about 0.2 eV too small. The other two, with silicon and copper chloride, came out 0.6 eV too small, and silicon-rich layers were left out of these rules after that was seen. Ten were measured on (001), where the offset depends on the interface's make-up, and all were calculated on (110). Barriers for electrons missed by 0.34 on average, their changes were no better than predicting none, and the gaps weren't scored.", "properties": {"barrier for holes": {"bar": "missed, with values 0.38 eV off on average against a bar of 0.34, though its error in a change is 0.17 where predicting no change has 0.49", "least_change_taken_as_resolved": "0.65 eV"}}, "failed": {"barrier for electrons": "an error in a change of 0.34 eV, against a bar of 0.17 and 0.33 for predicting no change"}}, "limits": "The atoms are at rest and the interfaces abrupt. Each layer is taken as coherent and uniform, whether or not it could be grown so. This method's gaps are mostly too small, by up to about 0.3 eV in cubic III–V compounds, 0.5 in cubic II–VI ones and 0.9 in ZnO, so it can close a narrow gap that is really open. Real interfaces between families mix and dope each other, which is left out. Against the centre of the top levels in cells of 256 atoms, in r²SCAN without spin–orbit coupling, an alloy's valence edge was mostly within 0.04 eV, but up to 0.12 too low in alloys of very unlike anions, whose highest, partly localised level lay up to 0.18 above it. The small cell also mixes the valleys, so the conduction edge can lie 0.3 eV above the cell's lowest level, and is then uncertain by about 0.1.", "definition": "A barrier is the step in energy that a carrier meets in passing from the first layer into the second, as the mean of the superlattice's two interfaces. For electrons it is the second layer's conduction edge less the first's, and for holes the first layer's valence edge less the second's.", "barriers_eV": {"HSE06": {"electrons": 1.252, "holes": 1.415}, "HSE06 with spin–orbit coupling": {"electrons": 1.252, "holes": 1.396}}, "alignment_as_calculated": "of type I, with both carriers in the first layer", "first_layer": {"material": "InAs", "cell": "four atoms", "unstrained_a_by_Vegards_law_A": 6.086, "mean_strain_in_plane_percent": 0.0, "strain_along_growth_axis_percent": -0.0, "mean_tensile_stress_in_plane_GPa": -0.0, "mean_bond_lengths_A": {"In–As": 2.635}, "band_gap_eV": {"HSE06": 0.407, "HSE06 with spin–orbit coupling": 0.3}, "HSE06_valleys_above_conduction_edge_eV": {"Γ": [-0.0], "L": [1.19, 1.19, 1.19, 1.19], "X": [1.74, 1.74, 1.74], "Δ": [1.8, 1.8, 1.8]}, "r2SCAN_splitting_of_top_two_valence_bands_eV": 0.0, "structure_before_relaxing": {"cell_A": [[4.303, 0.0, 0.0], [0.0, 6.086, 0.0], [0.0, 0.0, 4.303]], "symbols": ["In", "As", "In", "As"], "positions_A": [[0.0, 0.0, 1.076], [0.0, 1.522, 3.228], [2.152, 3.043, 3.228], [2.152, 4.564, 1.076]]}, "structure_after_relaxing": {"cell_A": [[4.303, 0.0, 0.0], [0.0, 6.086, 0.0], [0.0, 0.0, 4.303]], "symbols": ["In", "As", "In", "As"], "positions_A": [[0.0, 0.0, 1.076], [0.0, 1.522, 3.228], [2.152, 3.043, 3.228], [2.152, 4.564, 1.076]]}}, "second_layer": {"material": "MgSe0.875Te0.125", "cell": "one special quasirandom structure of 32 atoms", "unstrained_a_by_Vegards_law_A": 5.999, "mean_strain_in_plane_percent": 1.45, "strain_along_growth_axis_percent": -1.33, "mean_tensile_stress_in_plane_GPa": 1.2, "mean_bond_lengths_A": {"Mg–Se": 2.593, "Mg–Te": 2.751}, "band_gap_eV": {"HSE06": 3.075, "HSE06 with spin–orbit coupling": 2.948}, "HSE06_valleys_above_conduction_edge_eV": {"Γ": [0.0], "X": [0.75, 0.76, 0.77], "Δ": [0.93, 0.94, 0.93], "L": [1.5, 1.5, 1.62, 1.62]}, "splitting_of_top_two_valence_bands_from_its_parents_under_this_strain_eV": 0.109, "small_cells_own_highest_level_above_the_valence_edge_eV": 0.047, "structure_before_relaxing": {"cell_A": [[8.607, 0.0, 0.0], [0.0, 12.172, 0.0], [0.0, 0.0, 8.411]], "symbols": ["Mg", "Se", "Mg", "Se", "Mg", "Se", "Mg", "Se", "Mg", "Se", "Mg", "Se", "Mg", "Se", "Mg", "Se", "Mg", "Se", "Mg", "Se", "Mg", "Te", "Mg", "Se", "Mg", "Se", "Mg", "Se", "Mg", "Se", "Mg", "Te"], "positions_A": [[0.0, 0.0, 1.051], [0.0, 1.522, 3.154], [2.152, 3.043, 3.154], [2.152, 4.564, 1.051], [0.0, 0.0, 5.257], [0.0, 1.522, 7.36], [2.152, 3.043, 7.36], [2.152, 4.564, 5.257], [0.0, 6.086, 1.051], [0.0, 7.608, 3.154], [2.152, 9.129, 3.154], [2.152, 10.65, 1.051], [0.0, 6.086, 5.257], [0.0, 7.608, 7.36], [2.152, 9.129, 7.36], [2.152, 10.65, 5.257], [4.303, 0.0, 1.051], [4.303, 1.522, 3.154], [6.455, 3.043, 3.154], [6.455, 4.564, 1.051], [4.303, 0.0, 5.257], [4.303, 1.522, 7.36], [6.455, 3.043, 7.36], [6.455, 4.564, 5.257], [4.303, 6.086, 1.051], [4.303, 7.608, 3.154], [6.455, 9.129, 3.154], [6.455, 10.65, 1.051], [4.303, 6.086, 5.257], [4.303, 7.608, 7.36], [6.455, 9.129, 7.36], [6.455, 10.65, 5.257]]}, "structure_after_relaxing": {"cell_A": [[8.607, 0.0, 0.0], [0.0, 12.172, 0.0], [0.0, 0.0, 8.371]], "symbols": ["Mg", "Se", "Mg", "Se", "Mg", "Se", "Mg", "Se", "Mg", "Se", "Mg", "Se", "Mg", "Se", "Mg", "Se", "Mg", "Se", "Mg", "Se", "Mg", "Te", "Mg", "Se", "Mg", "Se", "Mg", "Se", "Mg", "Se", "Mg", "Te"], "positions_A": [[0.006, -0.008, 1.038], [0.011, 1.573, 3.109], [2.14, 3.064, 3.148], [2.132, 4.608, 1.078], [0.113, 0.07, 5.207], [0.027, 1.557, 7.332], [2.057, 3.144, 7.345], [2.135, 4.617, 5.222], [0.017, 6.079, 1.041], [0.029, 7.586, 3.121], [2.14, 9.091, 3.148], [2.13, 10.633, 1.069], [-0.0, 6.09, 5.217], [0.009, 7.593, 7.33], [2.138, 9.099, 7.342], [2.133, 10.622, 5.228], [4.305, -0.111, 1.154], [4.29, 1.593, 3.105], [6.465, 3.06, 3.152], [6.481, 4.616, 1.072], [4.19, -0.0, 5.108], [4.307, 1.572, 7.349], [6.584, 3.13, 7.333], [6.467, 4.622, 5.221], [4.292, 6.03, 1.039], [4.278, 7.582, 3.112], [6.468, 8.979, 3.039], [6.479, 10.629, 1.063], [4.297, 6.081, 5.222], [4.262, 7.578, 7.34], [6.429, 8.998, 7.434], [6.472, 10.634, 5.222]]}}, "superlattice_before_relaxing": {"cell_A": [[8.607, 0.0, 0.0], [0.0, 12.172, 0.0], [0.0, 0.0, 33.956]], "symbols": ["In", "As", "In", "As", "In", "As", "In", "As", "In", "As", "In", "As", "In", "As", "In", "As", "In", "As", "In", "As", "In", "As", "In", "As", "In", "As", "In", "As", "In", "As", "In", "As", "In", "As", "In", "As", "In", "As", "In", "As", "In", "As", "In", "As", "In", "As", "In", "As", "In", "As", "In", "As", "In", "As", "In", "As", "In", "As", "In", "As", "In", "As", "In", "As", "Mg", "Se", "Mg", "Se", "Mg", "Se", "Mg", "Se", "Mg", "Se", "Mg", "Se", "Mg", "Se", "Mg", "Se", "Mg", "Se", "Mg", "Se", "Mg", "Te", "Mg", "Se", "Mg", "Se", "Mg", "Se", "Mg", "Se", "Mg", "Te", "Mg", "Se", "Mg", "Se", "Mg", "Se", "Mg", "Se", "Mg", "Se", "Mg", "Se", "Mg", "Se", "Mg", "Se", "Mg", "Se", "Mg", "Se", "Mg", "Te", "Mg", "Se", "Mg", "Se", "Mg", "Se", "Mg", "Se", "Mg", "Te"], "positions_A": [[8.607, 0.0, 1.076], [8.607, 1.522, 3.228], [2.152, 3.043, 3.228], [2.152, 4.564, 1.076], [8.607, 0.0, 5.379], [8.607, 1.522, 7.531], [2.152, 3.043, 7.531], [2.152, 4.564, 5.379], [8.607, 0.0, 9.683], [8.607, 1.522, 11.834], [2.152, 3.043, 11.834], [2.152, 4.564, 9.683], [8.607, 0.0, 13.986], [8.607, 1.522, 16.138], [2.152, 3.043, 16.138], [2.152, 4.564, 13.986], [8.607, 6.086, 1.076], [8.607, 7.608, 3.228], [2.152, 9.129, 3.228], [2.152, 10.65, 1.076], [8.607, 6.086, 5.379], [8.607, 7.608, 7.531], [2.152, 9.129, 7.531], [2.152, 10.65, 5.379], [8.607, 6.086, 9.683], [8.607, 7.608, 11.834], [2.152, 9.129, 11.834], [2.152, 10.65, 9.683], [8.607, 6.086, 13.986], [8.607, 7.608, 16.138], [2.152, 9.129, 16.138], [2.152, 10.65, 13.986], [4.303, 0.0, 1.076], [4.303, 1.522, 3.228], [6.455, 3.043, 3.228], [6.455, 4.564, 1.076], [4.303, 0.0, 5.379], [4.303, 1.522, 7.531], [6.455, 3.043, 7.531], [6.455, 4.564, 5.379], [4.303, 0.0, 9.683], [4.303, 1.522, 11.834], [6.455, 3.043, 11.834], [6.455, 4.564, 9.683], [4.303, 0.0, 13.986], [4.303, 1.522, 16.138], [6.455, 3.043, 16.138], [6.455, 4.564, 13.986], [4.303, 6.086, 1.076], [4.303, 7.608, 3.228], [6.455, 9.129, 3.228], [6.455, 10.65, 1.076], [4.303, 6.086, 5.379], [4.303, 7.608, 7.531], [6.455, 9.129, 7.531], [6.455, 10.65, 5.379], [4.303, 6.086, 9.683], [4.303, 7.608, 11.834], [6.455, 9.129, 11.834], [6.455, 10.65, 9.683], [4.303, 6.086, 13.986], [4.303, 7.608, 16.138], [6.455, 9.129, 16.138], [6.455, 10.65, 13.986], [0.006, 12.164, 18.252], [0.011, 1.573, 20.323], [2.14, 3.064, 20.362], [2.132, 4.608, 18.292], [0.113, 0.07, 22.421], [0.027, 1.557, 24.546], [2.057, 3.144, 24.558], [2.135, 4.617, 22.436], [0.017, 6.079, 18.254], [0.029, 7.586, 20.334], [2.14, 9.091, 20.362], [2.13, 10.633, 18.283], [8.607, 6.09, 22.43], [0.009, 7.593, 24.544], [2.138, 9.099, 24.556], [2.133, 10.622, 22.442], [4.305, 12.061, 18.368], [4.29, 1.593, 20.319], [6.465, 3.06, 20.365], [6.481, 4.616, 18.286], [4.19, 12.172, 22.322], [4.307, 1.572, 24.562], [6.584, 3.13, 24.547], [6.467, 4.622, 22.435], [4.292, 6.03, 18.253], [4.278, 7.582, 20.326], [6.468, 8.979, 20.253], [6.479, 10.629, 18.277], [4.297, 6.081, 22.436], [4.262, 7.578, 24.554], [6.429, 8.998, 24.648], [6.472, 10.634, 22.436], [0.006, 12.164, 26.623], [0.011, 1.573, 28.694], [2.14, 3.064, 28.733], [2.132, 4.608, 26.663], [0.113, 0.07, 30.792], [0.027, 1.557, 32.917], [2.057, 3.144, 32.93], [2.135, 4.617, 30.807], [0.017, 6.079, 26.626], [0.029, 7.586, 28.706], [2.14, 9.091, 28.733], [2.13, 10.633, 26.654], [8.607, 6.09, 30.802], [0.009, 7.593, 32.915], [2.138, 9.099, 32.927], [2.133, 10.622, 30.813], [4.305, 12.061, 26.739], [4.29, 1.593, 28.69], [6.465, 3.06, 28.737], [6.481, 4.616, 26.657], [4.19, 12.172, 30.693], [4.307, 1.572, 32.934], [6.584, 3.13, 32.918], [6.467, 4.622, 30.806], [4.292, 6.03, 26.624], [4.278, 7.582, 28.697], [6.468, 8.979, 28.624], [6.479, 10.629, 26.648], [4.297, 6.081, 30.807], [4.262, 7.578, 32.926], [6.429, 8.998, 33.019], [6.472, 10.634, 30.808]]}, "superlattice_after_relaxing": {"cell_A": [[8.607, 0.0, 0.0], [0.0, 12.172, 0.0], [0.0, 0.0, 33.956]], "symbols": ["In", "As", "In", "As", "In", "As", "In", "As", "In", "As", "In", "As", "In", "As", "In", "As", "In", "As", "In", "As", "In", "As", "In", "As", "In", "As", "In", "As", "In", "As", "In", "As", "In", "As", "In", "As", "In", "As", "In", "As", "In", "As", "In", "As", "In", "As", "In", "As", "In", "As", "In", "As", "In", "As", "In", "As", "In", "As", "In", "As", "In", "As", "In", "As", "Mg", "Se", "Mg", "Se", "Mg", "Se", "Mg", "Se", "Mg", "Se", "Mg", "Se", "Mg", "Se", "Mg", "Se", "Mg", "Se", "Mg", "Se", "Mg", "Te", "Mg", "Se", "Mg", "Se", "Mg", "Se", "Mg", "Se", "Mg", "Te", "Mg", "Se", "Mg", "Se", "Mg", "Se", "Mg", "Se", "Mg", "Se", "Mg", "Se", "Mg", "Se", "Mg", "Se", "Mg", "Se", "Mg", "Se", "Mg", "Te", "Mg", "Se", "Mg", "Se", "Mg", "Se", "Mg", "Se", "Mg", "Te"], "positions_A": [[8.611, -0.04, 1.158], [8.604, 1.596, 3.217], [2.152, 3.123, 3.207], [2.133, 4.6, 1.035], [8.608, 0.078, 5.385], [8.607, 1.594, 7.545], [2.151, 3.119, 7.549], [2.154, 4.622, 5.384], [8.608, 0.073, 9.704], [8.608, 1.59, 11.864], [2.151, 3.119, 11.859], [2.151, 4.638, 9.705], [8.608, 0.096, 14.043], [8.606, 1.512, 16.256], [2.15, 2.997, 16.058], [2.151, 4.646, 14.013], [8.611, 6.097, 1.218], [8.603, 7.708, 3.278], [2.149, 9.224, 3.218], [2.142, 10.62, 0.993], [8.607, 6.144, 5.4], [8.607, 7.674, 7.55], [2.151, 9.2, 7.543], [2.155, 10.726, 5.39], [8.607, 6.16, 9.708], [8.608, 7.674, 11.865], [2.152, 9.202, 11.864], [2.151, 10.718, 9.704], [8.608, 6.182, 14.041], [8.603, 7.613, 16.243], [2.152, 9.097, 16.075], [2.152, 10.732, 14.018], [4.3, -0.086, 1.235], [4.306, 1.593, 3.254], [6.454, 3.134, 3.188], [6.473, 4.603, 1.003], [4.302, 0.087, 5.416], [4.302, 1.599, 7.568], [6.456, 3.118, 7.545], [6.452, 4.622, 5.376], [4.303, 0.069, 9.712], [4.303, 1.594, 11.862], [6.456, 3.119, 11.863], [6.456, 4.637, 9.704], [4.303, 0.096, 14.031], [4.305, 1.518, 16.232], [6.457, 3.006, 16.072], [6.456, 4.647, 14.019], [4.298, 6.059, 1.172], [4.306, 7.697, 3.231], [6.457, 9.235, 3.252], [6.464, 10.624, 1.035], [4.303, 6.157, 5.378], [4.303, 7.673, 7.54], [6.455, 9.196, 7.554], [6.451, 10.732, 5.415], [4.303, 6.159, 9.702], [4.303, 7.673, 11.863], [6.456, 9.198, 11.854], [6.456, 10.72, 9.705], [4.303, 6.182, 14.043], [4.309, 7.612, 16.248], [6.456, 9.105, 16.04], [6.455, 10.739, 13.994], [0.004, 12.113, 18.326], [0.02, 1.525, 20.38], [2.15, 2.997, 20.351], [2.154, 4.54, 18.282], [0.114, 0.019, 22.461], [0.017, 1.508, 24.566], [2.045, 3.098, 24.527], [2.134, 4.569, 22.412], [0.005, 5.994, 18.27], [0.024, 7.526, 20.332], [2.145, 9.013, 20.345], [2.154, 10.631, 18.322], [8.607, 6.046, 22.43], [0.023, 7.536, 24.544], [2.153, 9.045, 24.529], [2.123, 10.557, 22.421], [4.302, 12.109, 18.279], [4.284, 1.529, 20.314], [6.458, 2.961, 20.381], [6.453, 4.534, 18.315], [4.186, 12.088, 22.304], [4.294, 1.513, 24.531], [6.57, 3.077, 24.521], [6.475, 4.566, 22.418], [4.298, 6.003, 18.286], [4.279, 7.524, 20.365], [6.458, 8.911, 20.2], [6.456, 10.633, 18.27], [4.304, 6.011, 22.458], [4.282, 7.533, 24.55], [6.455, 8.951, 24.612], [6.481, 10.572, 22.389], [0.004, 12.091, 26.623], [0.015, 1.509, 28.675], [2.146, 2.991, 28.667], [2.136, 4.559, 26.626], [0.111, 0.009, 30.772], [0.019, 1.524, 32.869], [2.028, 3.14, 32.873], [2.133, 4.56, 30.728], [0.012, 6.015, 26.625], [0.021, 7.537, 28.686], [2.141, 9.019, 28.671], [2.132, 10.577, 26.616], [8.607, 6.028, 30.769], [0.024, 7.55, 32.879], [2.151, 9.068, 32.863], [2.124, 10.562, 30.738], [4.305, 11.996, 26.706], [4.288, 1.513, 28.668], [6.46, 2.97, 28.679], [6.472, 4.558, 26.628], [4.185, 12.083, 30.67], [4.29, 1.561, 32.872], [6.584, 3.109, 32.848], [6.472, 4.56, 30.723], [4.293, 5.988, 26.614], [4.28, 7.527, 28.685], [6.461, 8.928, 28.59], [6.479, 10.572, 26.615], [4.302, 5.995, 30.776], [4.277, 7.546, 32.861], [6.452, 8.957, 33.006], [6.476, 10.575, 30.777]]}, "run_times": ["r²SCAN+rVV10 relaxation of a strained layer in VASP, 2 runs (4 to 32 atoms): 54 to 3,203 s each on 16 vCPUs (AMD EPYC).", "r²SCAN and HSE06 levels of a strained layer in VASP, 2 runs (4 to 32 atoms): 94 to 1,469 s each on 16 vCPUs (AMD EPYC).", "r²SCAN levels of a strained layer, without and with spin–orbit coupling, in VASP, 2 runs (4 to 32 atoms): 46 to 785 s each on 16 vCPUs (AMD EPYC, Intel Xeon).", "r²SCAN relaxation of the superlattice in VASP (128 atoms): 3,149 s on 60 vCPUs (AMD EPYC)."]}